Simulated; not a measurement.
{"formula": "Cu2Ga2Se3S", "space_group": "C2", "property": "core-level binding energy in X-ray photoemission", "of": {"line": "Ga 2p3/2"}, "method": {"name": "HSE06 without the valence electrons' spin–orbit coupling, with a core electron taken out of one atom in a supercell of 48 atoms, and the valence electrons relaxed (ΔSCF)", "program": "dft", "known_error": "In our tests without moments, this calculation in HSE06 put 15 measured lines of elements past Ti too low by 0.4 to 2.8 eV, so only differences between one element's crystals should be set against measurements."}, "notes": ["The hole leaves the supercell charged. The DFT code adds 0.23 eV for its periodic images, with the electrons' permittivity of 8.8 to 9.0 that it gives in r²SCAN.", "Counted from the valence band's top, an energy tells as much of that top as of the atom's charge, and a spectrum that is counted from the Fermi level would lie higher.", "The energies are the calculation's own, with no measured line to set their scale. In the supercell, the DFT code's search for a lower state of the electrons was off. Satellites, vibrations and surfaces are left out.", "The remaining notes are on the crystal's structure and ground state.", "r²SCAN puts Cu's and Ag's filled d levels too high, so such a compound's gap is typically 0.6 to 1.1 eV too narrow, and can close."], "structure": {"cell": {"a": 12.236, "b": 5.542, "c": 5.526, "beta": 116.53}, "sites": [["Cu", "4c", 0.1177, 0, 0.8518], ["Ga", "4c", 0.1232, 0.4804, 0.3787], ["Se", "2a", 0, 0.7396, 0], ["Se", "4c", 0.2502, 0.735, 0.7568], ["S", "2b", 0, 0.2409, 0.5]], "relaxed_in": "r²SCAN", "starting_structure": "a calculated one from the Open Quantum Materials Database"}, "values": {"binding_energy_from_the_valence_band_top_eV": 1114.31, "counted_from": "the valence band's top"}, "ground_state": {"method": "r²SCAN", "program": "dft", "energy_above_hull_meV_per_atom": 4, "magnetic_order": "none"}, "notes_on_the_results": {"notes": ["The same calculation in plain r²SCAN gives 1120.19 eV. Part of that difference is the core's own, and alike in all of the element's crystals."]}, "run_times": {"this_property": ["HSE06 single point (8 atoms, 48 k-points): 14 s on 16 vCPUs (AMD EPYC).", "r²SCAN DFPT permittivity and Born charges with their ground state (8 atoms, 200 k-points, further k-points of its own for the field's response): 97 s on 16 vCPUs (AMD EPYC).", "pydefect, image-charge correction: 1 s on 4 vCPUs (Intel Xeon).", "HSE06 ΔSCF core-level binding energy from a ground state and a spin-polarised core-hole run (48 atoms, 8 k-points): 72 min on 32 vCPUs (AMD EPYC).", "r²SCAN single point (8 atoms, 48 k-points): 5 s on 4 vCPUs (AMD EPYC).", "r²SCAN ΔSCF core-level binding energy from a ground state and a spin-polarised core-hole run (48 atoms, 8 k-points): 2.2 min on 16 vCPUs (AMD EPYC).", "Together these used 40 vCPU-hours."]}}